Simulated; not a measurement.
{"formula": "SrCaTeSe", "space_group": "R3m", "property": "point defect", "of": {"defect": "Ca on Sr's site"}, "method": {"name": "r²SCAN+rVV10 supercell at one k-point, searched from several starting structures in PBEsol, corrected for its size, and set against HSE06's band edges", "program": "VASP 6.6.1, with our DFT code for the band edges and the permittivity, and pydefect 0.10.1 for the correction"}, "notes": ["Charges from +2 to −2 were calculated, in a supercell of 48 atoms whose images lie 11.8 Å apart. There, at one mean-value k-point, away from Γ, VASP relaxed 17 defect structures with PBEsol, and then, with r²SCAN+rVV10, the best at each charge that the defect held. A relaxation stops, often at its first step in the second functional, once it is predicted to gain under 4 meV more in the first or 8 meV in the second, and that gain is counted. One that runs out of steps may have up to 50 meV left. The size correction (after Kumagai and Oba) uses a static permittivity of 10.8 to 10.9 by axis.", "An electron that might trap itself beside it wasn't sought. Only the nearest neighbours are listed, so longer bonds may be left out. HSE06 often makes so wide a gap too narrow, by a few tenths of an eV or, in the widest, by over 2 eV, so levels may lie further from one edge or both than is given, and one just inside the true gap may be missed. The edges' error also passes into the formation energies of charged states, and of those with a shallow or localised carrier.", "The remaining notes are on the crystal's structure and ground state.", "The gap in r²SCAN+rVV10 is typically 20 to 30% too narrow, by our tests.", "With spin–orbit coupling a gap in r²SCAN+rVV10 is usually too narrow, so it needn't be nearer the real one than the gap without."], "caution": "Some of these results are doubtful; see the notes after them.", "values": {"host_band_gap_eV": 2.41, "stable_charges": [0], "transition_levels": [], "formation_energy_with_fermi_level_at_valence_band_top_eV": {"0": -0.02}, "formation_energy_with_fermi_level_in_mid_gap_eV": -0.02, "growth_for_these_energies": {"favours_the_defect": "most", "chemical_potentials_from_elements_at_0_K_eV": {"Ca": -3.85, "Sr": -4.08}, "in_equilibrium_with": ["the phases into which the crystal would decompose, in its place", "solid SrTe from the Materials Project", "solid CaTe from the Materials Project"]}, "opposite_growth": {"chemical_potentials_from_elements_at_0_K_eV": {"Ca": 0.0, "Sr": -0.1}, "in_equilibrium_with": ["the phases into which the crystal would decompose, in its place", "solid CaSe from the Materials Project", "solid SrSe from the Materials Project"], "adds_to_formation_energy_eV": 0.12}}, "structure": {"cell": {"a": 4.442, "c": 21.86}, "sites": [["Sr", "3a", 0, 0, 0], ["Ca", "3a", 0, 0, 0.4895], ["Te", "3a", 0, 0, 0.2401], ["Se", "3a", 0, 0, 0.7486]], "relaxed_in": "r²SCAN+rVV10", "starting_structure": "a calculated one from the Alexandria database"}, "ground_state": {"method": "r²SCAN+rVV10", "program": "our DFT code", "energy_above_hull_meV_per_atom": 42, "magnetic_order": "none"}, "notes_on_the_results": {"notes": ["Aligned by the mean electrostatic potential, HSE06's valence-band top lies 0.25 eV below r²SCAN+rVV10's, and its conduction-band bottom 0.17 eV above r²SCAN+rVV10's, whose gap is 1.98 eV with the supercell's settings. These values leave out spin–orbit coupling, which narrows the ground state's gap by 0.24 eV. Unless it is said below, a deep level stays put while those edges move, so its depth changes by that edge's shift.", "The defect is neutral at every Fermi level, with no level in the gap.", "At a charge of 0, it has 3 Se at 3.05 Å and 3 Te at 3.21 Å, where Sr had 3 Se at 3.13 Å and 3 Te at 3.28 Å.", "These energies put the crystal 42 meV per atom above its competing phases of other formulas, so it is taken as level with them, which narrows the chemical potentials' range or fixes them.", "With the Fermi level at the valence-band top, the formation energy is 2.23 eV at a charge of +2. By these runs that charge is never stable, and in a larger cell the defect may not keep it.", "When neutral it costs about nothing, so it mixes freely with the host."], "on_the_method": {"known_error": "This sort of defect wasn't checked systematically, but donors' levels deeper than 0.1 eV were 0.4 eV from measured ones on average, and anion vacancies' 0.6 eV; formation energies were 0.5 eV off for Schottky and Frenkel pairs, nearly all in halides, and a like calculation of neutral oxygen vacancies was 0.8 eV off."}}, "run_times": {"this_property": ["Our DFT code, r²SCAN single point, 2 runs (4 atoms): 6 s (108 k-points) and 10 s (338 k-points) on 4 vCPUs (AMD EPYC).", "Our DFT code, r²SCAN single point with band energies, 2 runs (4 atoms, 108 k-points): 8 s (bands at 8 k-points) and 13 s (bands at 69 k-points) on 4 vCPUs (AMD EPYC).", "Our DFT code, HSE06 single point (4 atoms, 108 k-points): 14 s on 16 vCPUs (AMD EPYC).", "Our DFT code, r²SCAN single point with band energies (4 atoms, 196 k-points, bands at 4 k-points): 7 s on 4 vCPUs (AMD EPYC).", "Our DFT code, r²SCAN DFPT Γ-point phonons, permittivity and Born charges with their ground state (4 atoms, 108 k-points, further k-points of its own for the field's response): 47 s on 4 vCPUs (AMD EPYC).", "pydefect, finite-size charge corrections, 17 runs: 1 to 3 s each on 4 vCPUs (AMD EPYC), summing to 37 s.", "Its runs, timed or not, include those on the perfect crystal, and any on an element, but not those behind its hull of competing phases."]}}